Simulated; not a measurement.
{"formula": "InNb3O9", "space_group": "P2_1", "property": "Seebeck coefficient against doping and temperature", "of": {"carriers": "holes"}, "method": {"name": "Boltzmann equation at a constant relaxation time, on HSE06's bands with spin–orbit coupling, as our own script fitted them to its levels and r²SCAN's", "program": "The DFT code and BoltzTraP2 26.3.1", "known_error": "In our only tests with gaps over 1 eV in r²SCAN, on three oxides and TiCoSb, whose gaps reach 2.2 eV, it fell short of all 14 measured coefficients, typically by a third. Our checks add no k-points between the lines that a note describes, so a value can occasionally be off by several times what they show, above all where many bands cross near an edge, as in a supercell."}, "notes": ["Each mass is that of one parabolic band with as many holes and the same conductivity or Seebeck coefficient.", "The values without an axis are for grains of all orientations side by side. In so low a symmetry the axes are the conductivity's principal ones, which are found anew at each doping and temperature.", "While one sign of carrier conducts, the coefficient depends on how the relaxation time changes with energy, and not on its length. The second set of values has scattering in proportion to the density of states, which in doped crystals missed measurements by more, nearly always falling short, and sometimes had the wrong sign.", "Doping only moves the Fermi level in the static crystal's bands, which is crude at 10²¹ per cm³. Phonon drag and polarons are left out, and whether the crystal can be so doped or so heated isn't calculated.", "The remaining notes are on the crystal's structure and ground state.", "In a wide-gap oxide of Ti, V, Nb, Ta, Mo or W, the gap in r²SCAN is typically 0 to 15% below the measured edge of absorption, by our tests."], "caution": "Some of these results are doubtful; see the notes after them.", "values": {"net_doping_per_cm3": [1e+18, 1e+19, 1e+20, 1e+21], "seebeck_coefficient_microvolt_per_K": {"300 K": [770, 572, 373, 178], "600 K": [832, 634, 436, 238], "900 K": [870, 671, 473, 275]}, "seebeck_coefficient_with_scattering_by_density_of_states_microvolt_per_K": {"300 K": [745, 546, 349, 155], "600 K": [805, 606, 408, 210], "900 K": [844, 645, 447, 249]}, "seebeck_coefficient_by_axis_microvolt_per_K": {"best conducting": {"300 K": [774, 576, 378, 186], "600 K": [838, 639, 441, 243], "900 K": [872, 673, 475, 277]}, "second": {"300 K": [758, 560, 361, 161], "600 K": [811, 612, 414, 215], "900 K": [851, 652, 454, 256]}, "third": {"300 K": [794, 596, 397, 202], "600 K": [868, 669, 471, 274], "900 K": [900, 701, 503, 304]}}, "conductivity_over_relaxation_time_1e18_per_ohm_m_s": {"300 K": [0.0054, 0.054, 0.53, 5.0], "600 K": [0.0039, 0.039, 0.39, 3.7], "900 K": [0.003, 0.03, 0.3, 2.9]}, "conductivity_over_relaxation_time_by_axis_1e18_per_ohm_m_s": {"best conducting": {"300 K": [0.0077, 0.077, 0.76, 7.2], "600 K": [0.0059, 0.059, 0.59, 5.7], "900 K": [0.0046, 0.046, 0.46, 4.5]}, "second": {"300 K": [0.0067, 0.066, 0.66, 6.0], "600 K": [0.0042, 0.042, 0.42, 3.9], "900 K": [0.003, 0.03, 0.3, 2.8]}, "third": {"300 K": [0.0018, 0.018, 0.18, 1.8], "600 K": [0.0017, 0.017, 0.17, 1.7], "900 K": [0.0015, 0.015, 0.15, 1.5]}}, "fermi_level_below_the_valence_band_top_eV": {"300 K": [-0.18, -0.12, -0.06, 0.01], "600 K": [-0.4, -0.28, -0.17, -0.04], "900 K": [-0.65, -0.47, -0.29, -0.11]}, "conductivity_mass_in_electron_masses": {"300 K": [5.3, 5.3, 5.3, 5.6], "600 K": [7.1, 7.1, 7.2, 7.5], "900 K": [9.3, 9.3, 9.3, 9.7]}, "seebeck_mass_in_electron_masses": {"300 K": [8.5, 8.5, 8.4, 7.9], "600 K": [6.9, 6.9, 6.9, 6.6], "900 K": [6.1, 6.1, 6.1, 6.0]}, "highest_power_factor_over_relaxation_time_1e10_W_per_m_K2_s": {"300 K": 16, "600 K": 21, "900 K": 22}, "doping_at_that_power_factor_per_cm3": {"300 K": 1e+21, "600 K": 1e+21, "900 K": 1e+21}, "seebeck_coefficient_at_that_power_factor_microvolt_per_K": {"300 K": 178, "600 K": 238, "900 K": 275}, "gap_of_these_bands_eV": 4.3}, "structure": {"cell": {"a": 5.095, "b": 7.496, "c": 8.265, "beta": 91.67}, "sites": [["In", "2a", 0.0255, 0, 0.4447], ["Nb", "2a", 0.0096, 0.1989, 0], ["Nb", "2a", 0.4703, 0.7595, 0.6941], ["Nb", "2a", 0.482, 0.243, 0.7011], ["O", "2a", 0.1183, 0.9743, 0.9759], ["O", "2a", 0.1535, 0.6569, 0.7815], ["O", "2a", 0.1513, 0.2956, 0.7919], ["O", "2a", 0.248, 0.2903, 0.4734], ["O", "2a", 0.2661, 0.6808, 0.4715], ["O", "2a", 0.3224, 0.2919, 0.1246], ["O", "2a", 0.3306, 0.6679, 0.1184], ["O", "2a", 0.3201, 0.988, 0.6512], ["O", "2a", 0.3877, 0.9856, 0.3156]], "relaxed_in": "r²SCAN", "starting_structure": "a calculated one from the Alexandria database"}, "ground_state": {"method": "r²SCAN", "program": "dft", "energy_above_hull_meV_per_atom": 58, "magnetic_order": "none"}, "notes_on_the_results": {"notes": ["The holes are so heavy that they may hop rather than move in bands, which the calculation assumes.", "The bands are r²SCAN's, corrected by a fit to HSE06's own levels at 38 k-points. Near the edges the fit misses a point that is left out of it by about 4 meV, on average.", "The bands have a gap of 4.30 eV, against a gap of 3.28 eV in r²SCAN with spin–orbit coupling.", "Within 0.3 eV of their top, the valence bands have maxima at a point near k = (0, 0.4, 0.44) (2 valleys), at Γ (one valley, 0.01 eV lower), at the zone-boundary point k = (0, 0.5, 0) (one valley, 0.02 eV lower), at Γ (one valley, 0.03 eV lower) and further off at other points. Here k is in the reciprocal axes of the conventional cell. Valleys with a barrier of under 15 meV between them count as one. Where two bands cross, the interpolation can make the crossing look like a valley.", "The sums count the calculated bands' states within 1.2 eV of the band edges, with BoltzTraP2's limit on the Fermi function's argument (fd._FD_XMAX) set to 60. For the second set, our script finds the mean squared velocity at each energy in bins of 0.005 meV, on up to eight randomly shifted k-meshes.", "BoltzTraP2 interpolated the bands from 524 k-points that symmetry leaves distinct, and misses further points near the edges by about 4 meV. The crystal's lattice planes lie up to 8.3 Å apart, so each k-point near a band edge was put on a line of 16 across the zone, at right angles to those planes. As a check, the sums were repeated with lines of half as many, and with a Fourier series that is smoother from one line to the next, each time with other random shifts. That changes the given tables of Seebeck coefficients and conductivities by 2% or less, with a coefficient's size taken as at least 86 μV/K and at most 500.", "The highest power factor is sought among the dopings of 10¹⁷ to 10²¹ per cm³ that give the coefficient the carriers' own sign, and leave the Fermi level within 0.5 eV of the gap. At 300, 600 and 900 K it is still rising at one of those limits."]}, "run_times": {"this_property": ["r²SCAN+SOC single point with band energies, 8 runs (26 atoms, 36 k-points): from 22 s (bands at 4 k-points) to 66 s (bands at 58 k-points) on 16 vCPUs (AMD EPYC), summing to 5.6 min.", "Gaussian-process model of a hybrid's correction to the bands, 3 runs: 3 s each on 4 vCPUs (Intel Xeon), summing to 9 s.", "HSE06+SOC single point with band energies, 5 runs (26 atoms, 18 k-points, bands at 6 k-points, light settings): 1.9 to 2.3 min each on 32 vCPUs (AMD EPYC), summing to 10 min.", "r²SCAN+SOC single point with band energies, 5 runs (26 atoms, 36 k-points): from 1.7 min to 2.9 min (both of those: bands at 65 k-points) on 16 vCPUs (Intel Xeon), summing to 12 min.", "BoltzTraP2, band interpolation and Boltzmann transport, 3 runs (26 atoms, 50 bands): from 56 s (524 irreducible k-points) to 72 s (300 irreducible k-points) on 4 vCPUs (Intel Xeon), summing to 3.2 min.", "BoltzTraP2, band interpolation and search for valleys (26 atoms, 50 bands, 203 irreducible k-points): 5 s on 4 vCPUs (Intel Xeon).", "Together these used 10 vCPU-hours."]}}